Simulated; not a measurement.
{"formula": "LaMnCoC2", "space_group": "I-4m2", "property": "relaxed structure and formation energy", "method": {"name": "r²SCAN", "program": "dft", "known_error": "On magnetic metals in our tests, it missed measured formation enthalpies by 0.08 eV per atom and volumes by 2% on average. Its competing phases and elements may have used any of our builds. Put on one zero, their energies agreed within 0.13 meV per atom in nine of ten, but about one magnetic run in fifty ended in another state."}, "notes": ["The hull is built from a list of measured and predicted phases of these elements, in the same method. Most of those were relaxed by a learned potential and then loosely by DFT, which in a few left the potential's cell as it was.", "In our tests the cohesive energies of 22 transition metals missed by 0.4 eV per atom on average, and a compound carries its elements' errors in proportion.", "The states at the Fermi level are averaged over about 0.1 eV.", "Our list of phases has no other structure of this formula, so none was compared.", "r²SCAN puts the magnetic metals Cr, Fe and Co too low in energy beside many of their compounds, so one that has been made can seem unstable, most of all where that element is among its competing phases. In our tests, the formation energies of CoSb, Co₂P, Zr₂Co, HfCo₂, FeGe, FeSi and Cr₃Si lay about 0.1 to 0.2 eV per atom above measured ones, but those of Pt's alloys with Cr or Fe (CrPt₃, FePt, FePt₃ and Fe₃Pt) lay about as far below.", "r²SCAN can give a metal moments that are too large, or that the real one lacks, and can choose the wrong order."], "caution": "Some of these results are doubtful; see the notes after them.", "structure": {"cell": {"a": 3.419, "c": 10.74}, "sites": [["La", "2a", 0, 0, 0], ["Mn", "2c", 0, 0.5, 0.25], ["Co", "2d", 0, 0.5, 0.75], ["C", "4e", 0, 0, 0.3406]], "relaxed_in": "r²SCAN", "before_relaxation": {"source": "a guess, made by putting other elements into a known structure and scaling its cell", "space_group": "I-4m2", "cell": {"a": 3.637, "c": 9.382}, "sites": [["La", "2a", 0, 0, 0], ["Mn", "2c", 0, 0.5, 0.25], ["Co", "2d", 0, 0.5, 0.75], ["C", "4e", 0, 0, 0.3687]]}}, "values": {"formation_energy_eV_per_atom": -0.168, "energy_above_hull_meV_per_atom": 127, "cohesive_energy_eV_per_atom": 5.59, "band_gap_eV": 0.0, "states_at_fermi_level_per_eV_per_atom": 0.36, "unenhanced_sommerfeld_coefficient_mJ_per_K2_per_mol_of_atoms": 0.85, "density_g_per_cm3": 7.32, "volume_Å3_per_atom": 12.55, "magnetic_order": "antiferromagnetic", "kind_of_order_is_decided_in_this_method": true, "net_moment_μB_per_formula_unit": 0.0, "dimensions_of_bonding": 3, "is_polar": false, "nearest_neighbours_Å": {"Co–C": 1.97, "Mn–C": 1.97, "La–C": 2.96}, "neighbours": {"La": "8 C at 2.96 Å, 4 Mn at 3.18 Å, 4 Co at 3.18 Å and 4 La at 3.42 Å [LaC₈ cube; 2 more C at 3.66 Å]", "Mn": "4 C at 1.97 Å, 4 Co at 2.42 Å and 4 La at 3.18 Å [MnC₄ tetrahedron, angles 104 to 121°]", "Co": "4 C at 1.97 Å, 4 Mn at 2.42 Å and 4 La at 3.18 Å [CoC₄ tetrahedron, angles 104 to 121°]", "C": "2 Mn at 1.97 Å, 2 Co at 1.97 Å and 4 La at 2.96 Å"}, "shortest_distances_of_other_pairs_Å": {"Mn–Mn": 3.42, "Co–Co": 3.42}, "lowest_mixture_of_other_formulas": [{"formula": "LaCoC2", "space_group": "Cc", "share_of_atoms": 0.441, "formation_energy_eV_per_atom": -0.307, "structure_is_from": "the Materials Project"}, {"formula": "Mn2Co", "space_group": "I4/mmm", "share_of_atoms": 0.269, "formation_energy_eV_per_atom": -0.227, "structure_is_from": "our own calculations"}, {"formula": "La11Mn3C18", "space_group": "R-3", "share_of_atoms": 0.221, "formation_energy_eV_per_atom": -0.378, "structure_is_from": "the Materials Project"}, {"formula": "LaC4", "space_group": "C2/m", "share_of_atoms": 0.069, "formation_energy_eV_per_atom": -0.221, "structure_is_from": "our own calculations"}], "energy_above_that_mixture_meV_per_atom": 127}, "notes_on_the_results": {"notes": ["DFT reaches this structure both by itself and after a learned potential has taken the relaxation's first steps. No distortion of lower symmetry was looked for, except any that an order of spins or orbitals brings, so the crystal may be unstable against one.", "The crystal's relaxation moved far from the starting structure.", "Through its 8 C, La shares faces with 4 La, edges with 4 La, 4 Mn and 4 Co, and corners with 8 Mn and 8 Co. Through its 4 C, Mn shares edges with 4 La and 4 Co, and corners with 8 La and 4 Mn (Mn–C–Mn 121°). Through its 4 C, Co shares edges with 4 La and 4 Mn, and corners with 8 La and 4 Co (Co–C–Co 121°).", "The formation energy is relative to double hcp La, antiferromagnetic δ-Mn (lower in r²SCAN than its usual form), ferromagnetic fcc Co (lower in r²SCAN than its usual form) and graphite."]}, "run_times": {"relaxation_and_ground_state": ["The learned potential PET-OMat, first guess at the structure, which DFT may not use (5 atoms): 12 s on 4 vCPUs (AMD EPYC).", "r²SCAN single point, 6 runs (5 atoms, spin-polarised): from 18 s (147 k-points) to 2.0 min (512 k-points, light settings) on 4 vCPUs (AMD EPYC), summing to 7.4 min.", "r²SCAN relaxation, 7 runs (spin-polarised): from 12 s (10 atoms, 288 k-points, 3 steps) to 27 s (10 atoms, 288 k-points, 6 steps) on 16 vCPUs, summing to 2.4 min.", "r²SCAN relaxation, 3 runs (5 atoms): from 11 s (243 k-points, spin-polarised, 2 steps) to 20 s (243 k-points, spin-polarised, 8 steps) on 4 vCPUs (AMD EPYC), summing to 45 s.", "r²SCAN single point, 17 runs: from 7 s (5 atoms, 512 k-points, light settings) to 31 s (10 atoms, 726 k-points, spin-polarised) on 4 vCPUs (AMD EPYC), summing to 5.0 min.", "r²SCAN single point, 7 runs (spin-polarised): from 7 s (10 atoms, 288 k-points, light settings) to 26 s (20 atoms, 128 k-points, light settings) on 16 vCPUs (AMD EPYC), summing to 1.9 min.", "r²SCAN single point with band energies (10 atoms, 800 k-points, bands at 164 k-points, spin-polarised): 21 s on 16 vCPUs (AMD EPYC).", "Together these used 2.1 vCPU-hours."]}}